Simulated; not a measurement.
{"formula": "K2TiBr4F2", "space_group": "C2/m", "property": "relaxed structure and formation energy", "method": {"name": "r²SCAN+rVV10", "program": "dft"}, "notes": ["A learned potential took the relaxation's first steps, and DFT finished it. No distortion of lower symmetry was looked for, except any that an order of spins or orbitals brings, so the crystal may be unstable against one.", "The hull is built from a list of measured and predicted phases of these elements, in the same method. Most of those were relaxed by a learned potential and then loosely by DFT, which in a few left the potential's cell as it was.", "In our tests the cohesive energies of 22 transition metals missed by 0.4 eV per atom on average, and a compound carries its elements' errors in proportion.", "The formation energy is relative to bcc K, ω-Ti (lower in r²SCAN+rVV10 than its usual form), solid Br₂ and F₂ molecules.", "Our list of phases has no other structure of this formula, so none was compared.", "The gap of a halide in r²SCAN+rVV10 is typically 25 to 35% too narrow, by our tests."], "structure": {"cell": {"a": 11.229, "b": 7.291, "c": 5.624, "beta": 101.8}, "sites": [["K", "4i", 0.3284, 0, 0.6699], ["Ti", "2a", 0, 0, 0], ["Br", "8j", 0.1009, 0.249, 0.7974], ["F", "4i", 0.1312, 0, 0.2562]], "relaxed_in": "r²SCAN+rVV10", "before_relaxation": {"source": "a calculated one from the Alexandria database", "space_group": "C2/m", "cell": {"a": 11.598, "b": 7.495, "c": 5.848, "beta": 103.02}, "sites": [["K", "4i", 0.3243, 0, 0.6755], ["Ti", "2a", 0, 0, 0], ["Br", "8j", 0.0969, 0.2448, 0.8037], ["F", "4i", 0.1305, 0, 0.2521]]}}, "values": {"formation_energy_eV_per_atom": -2.264, "energy_above_hull_meV_per_atom": 40, "cohesive_energy_eV_per_atom": 3.87, "band_gap_eV": 1.53, "gap_is_direct": false, "least_direct_gap_eV": 1.59, "density_g_per_cm3": 3.56, "volume_Å3_per_atom": 25.04, "magnetic_order": "none", "dimensions_of_bonding": 3, "is_polar": false, "nearest_neighbours_Å": {"Ti–F": 1.84, "Ti–Br": 2.53, "K–F": 2.87}, "neighbours": {"K": "1 F at 2.87 Å and 8 Br at 3.33 to 3.51 Å", "Ti": "2 F at 1.84 Å (180° apart) and 4 Br at 2.53 Å [TiF₂Br₄ octahedron]", "Br": "1 Ti at 2.53 Å and 4 K at 3.33 to 3.51 Å", "F": "1 Ti at 1.84 Å and 1 K at 2.87 Å"}, "lowest_mixture_of_other_formulas": [{"formula": "K2TiBr6", "space_group": "P2_1/c", "share_of_atoms": 0.667, "formation_energy_eV_per_atom": -1.669, "structure_is_from": "Alexandria"}, {"formula": "K2TiF6", "space_group": "P-3m1", "share_of_atoms": 0.333, "formation_energy_eV_per_atom": -3.575, "structure_is_from": "the Materials Project"}], "energy_above_that_mixture_meV_per_atom": 40}, "notes_on_the_results": {"notes": ["No moments survive from a start with parallel spins.", "The band gap is indirect, from the zone-boundary point k = (0, 0, 0.5) to the zone-boundary point k = (1, 0, −0.5). The least direct gap lies at the zone-boundary point k = (0, 0, 0.5). Here k is in the reciprocal axes of the conventional cell."], "on_the_method": {"known_error": "On compounds with a large volume per atom in our tests, it missed measured formation enthalpies by 0.06 eV per atom and volumes by 1.7% on average. Its competing phases and elements may have used any of our builds. Put on one zero, their energies agreed within 0.13 meV per atom in nine of ten, but about one magnetic run in fifty ended in another state."}}, "run_times": {"relaxation_and_ground_state": ["The learned potential PET-MAD, first guess at the structure, which DFT may not use (9 atoms): 14 s on 4 vCPUs (AMD EPYC).", "r²SCAN+rVV10 single point, 2 runs (9 atoms): 15 s (45 k-points, spin-polarised) and 23 s (192 k-points) on 4 vCPUs (Intel Xeon).", "r²SCAN+rVV10 relaxation (9 atoms, 45 k-points, 5 steps): 9 s on 16 vCPUs (Intel Xeon).", "r²SCAN+rVV10 single point with band energies (9 atoms, 48 k-points, bands at 85 k-points): 9 s on 16 vCPUs (Intel Xeon).", "r²SCAN+rVV10 single point with band energies (9 atoms, 48 k-points, bands at 10 k-points): 11 s on 4 vCPUs (Intel Xeon).", "Together these used 9.0 vCPU-minutes."]}}